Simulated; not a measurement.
{"stack_from_the_bottom_up": "Al(111) | Al3Sc(111)", "subject": "The electrical resistance and the adhesion of a clean, sharp join of two conductors, as at the floor of a via in a chip's wiring.", "series": ["Sharp joins with Al(111) (what changes is the other conductor, and with it the match of the lattices)", "Sharp joins with Al3Sc(111) (what changes is the other conductor, and with it the match of the lattices)"], "method": {"structure": "Plane-wave PAW r²SCAN in our DFT code, at 0 K, with a smooth cutoff centred on 450 eV and no spin–orbit coupling. The slab has 40 atoms and 28 Å², with vacuum beyond it and a dipole correction. Its crystals share one plane lattice, at which each bulk was relaxed along the normal. Each lead's outer planes keep that bulk's spacing, and the upper ones move as one block. The rest was relaxed with 28 k-points in the plane and 0.2 eV of Gaussian smearing, without spin.", "search": "The learned potentials PET-MAD-XS and PET-MAD proposed forms, in 360 relaxations and short anneals. Those varied each crystal's translation and twin, and the number of each lead's atoms at its face (by whole formula units), which come from or go to its bulk. 2 of 2 independent searches ended within 0.01 J/m² of PET-MAD's lowest. r²SCAN relaxed 6 forms, and the lowest that kept both leads' crystals whole is given. The faces, their terminations and orientation, and the repeat were chosen, and not searched. The interfaces were kept sharp, so mixing and reaction weren't tried.", "resistance": "Landauer transmission at zero bias between two semi-infinite perfect crystals, from plane-wave PAW DFT in our DFT code, in r²SCAN, PBEsol and LAK (the meta-GGA of Lebeda, Aschebrock and Kümmel), all on one structure. The junction's potential comes from a slab of 76 atoms, with about 15 Å or more of each crystal, k-points that span 38 Å or more, a Gaussian smearing of 0.1 eV and no search for lower electronic states. Each crystal's potential comes from a bulk run of its own. The plane waves fade out smoothly around 330 eV in r²SCAN, 300 eV in PBEsol and 570 eV in LAK. The conductance per area, G, is averaged over the electrons' energies at 300 K, with the atoms at rest, and is summed over 1,513 inequivalent k-points in r²SCAN, which the program refined. With G₁ and G₂ the perfect crystals' ballistic conductances, the specific resistance is 1/G − (1/G₁ + 1/G₂)/2, a formula that takes the arriving electrons' directions to be randomised. 1 fΩ m² is 10⁻¹⁵ Ω m².", "adhesion": "The work of adhesion parts two materials. A bare lead is left with a perfect, pure face, for which any atoms come from or go to its bulk. Each half keeps the stack's plane lattice, and was shaken and relaxed by r²SCAN, with no search for reconstructions. The energies are single points with 64 k-points and 0.15 eV of smearing, extrapolated to none, each with a search for lower electronic states, which tries other magnetic orders in r²SCAN only. PBEsol and RPBE use r²SCAN's structures, scaled evenly to their own mean volume of the two leads."}, "checks_and_errors": {"resistance": "This method missed its lab check. On sharp joins of 27 pairs of elemental metals, the main method differed from the resistances measured in cold, mostly sputtered multilayers by a factor of 1.8 on average, with 16 too high, and several off by over threefold. A magnet counted by a quarter of the sum of its two spins' resistances. Without the 4 pairs that mix most in those samples the mean factor was 1.6. Where two pairs' measurements differ by over 75%, it ordered them rightly 83% of the time. Through a layer of h-BN it was many orders of magnitude under the one measurement, whose transferred sheet may not have been in clean contact. We found no usable measurement for a conducting liner, a residue or a compound's join. As a second code, SIESTA with TBtrans repeated 88 of our smaller junctions in PBEsol, on the same structures and by the same formula. Of those, 53 had a liner or residue, and 81 were drawn at random. It gave no result on 2 more. It hadn't finished 2 more. Our DFT code's whole resistance differed from SIESTA's by a median 1.9%, and by at most 17%.", "adhesion": "Works of adhesion missed our lab check, on 12 similar pairs, nearly all with Cu. Clean cells at 0 K differed from the measurements, most of which were made hot, by 99% of their size on average (10 too high).", "our_tests_of_these_stacks": "In 12 stacks, longer leads with refined k-points moved the resistance by under 4%, but by 9% through graphene. In eight, denser k-points moved the work by under 1%. Relaxing 4 Å more of each lead moved the work by up to 3%, and the resistance by up to 4% in six joins and by 5, 9 and 21% through three crystalline films. In 12 joins drawn at random, a search of twice the effort from another seed found a form over 0.01 J/m² lower once, by 0.02 J/m². Another orientation can change both values far more. ", "limits": "A real join is often rough, mixed or contaminated. A small repeat has no widely spaced misfit dislocations, and fixes the crystals' orientation and strain."}, "layers_in_r²SCAN": {"lower Al": {"crystal": "fcc", "surface_cells": 4, "principal_strains_in_the_plane_percent": [1.2, 1.2], "strain_along_the_normal_percent": -0.8}, "upper Al3Sc": {"crystal": "L12", "surface_cells": 1, "principal_strains_in_the_plane_percent": [-1.1, -1.1], "strain_along_the_normal_percent": 0.4, "least_angle_between_its_closest_rows_and_those_of_the_crystal_below_deg": 0}, "atoms_added_to_the_lower_and_the_upper_lead's_perfect_face": [0, 0]}, "resistance": {"by_method": {"r²SCAN": {"specific_resistance_fOhm_m2": 0.854, "conductance_per_fOhm_m2": 0.4687, "perfect_crystal's_ballistic_conductance_per_fOhm_m2": {"lower Al": 1.36, "upper Al3Sc": 0.548}, "percent_of_channels_reflected": {"lower Al": 65.6, "upper Al3Sc": 14.5}, "percent_that_must_reflect_for_want_of_a_channel_at_the_same_wavevector_of_this_cell": {"lower Al": 60.0, "upper Al3Sc": 0.0}, "program's_estimate_of_the_k_sum's_error_in_the_conductance_percent": 0.5}, "PBEsol": {"specific_resistance_fOhm_m2": 0.854, "conductance_per_fOhm_m2": 0.4734, "perfect_crystal's_ballistic_conductance_per_fOhm_m2": {"lower Al": 1.43, "upper Al3Sc": 0.551}, "percent_of_channels_reflected": {"lower Al": 66.9, "upper Al3Sc": 14.0}, "percent_that_must_reflect_for_want_of_a_channel_at_the_same_wavevector_of_this_cell": {"lower Al": 62.0, "upper Al3Sc": 0.0}, "program's_estimate_of_the_k_sum's_error_in_the_conductance_percent": 0.6}, "LAK": {"specific_resistance_fOhm_m2": 0.843, "conductance_per_fOhm_m2": 0.4661, "perfect_crystal's_ballistic_conductance_per_fOhm_m2": {"lower Al": 1.34, "upper Al3Sc": 0.539}, "percent_of_channels_reflected": {"lower Al": 65.1, "upper Al3Sc": 13.5}, "percent_that_must_reflect_for_want_of_a_channel_at_the_same_wavevector_of_this_cell": {"lower Al": 60.0, "upper Al3Sc": 0.0}, "change_in_the_resistance_on_every_other_k_point_percent": 5.9}}, "range_across_methods_as_percent_of_their_mean": 1.3, "what_it_adds_to_a_via_of_10_by_10_nm_in_r²SCAN_ohm": 8.54, "specific_resistance_if_the_join_scattered_every_electron_at_random_from_r²SCAN's_leads_fOhm_m2": 1.28}, "adhesion": {"lower Al | upper Al3Sc": {"work_of_adhesion_J_m2": {"r²SCAN": 2.08, "PBEsol": 2.18, "RPBE": 1.7}, "work_functions_of_the_parted_faces_in_r²SCAN_eV": {"lower half": 4.15, "upper half": 4.32}}}, "other_low_forms": [{"r²SCAN_energy_over_the_given_form_J_m2": 0.026, "r²SCAN_specific_resistance_fOhm_m2": 0.934}], "with_copper_for_comparison": {"Cu(111) | Al(111)": {"specific_resistance_fOhm_m2": {"r²SCAN": 0.381, "PBEsol": 0.328, "LAK": 0.408}, "work_of_adhesion_J_m2": {"r²SCAN": 2.55, "PBEsol": 2.68, "RPBE": 1.96}}, "Cu(111) | Al3Sc(111)": {"specific_resistance_fOhm_m2": {"r²SCAN": 1.59, "PBEsol": 1.6, "LAK": 1.6}, "work_of_adhesion_J_m2": {"r²SCAN": 2.57, "PBEsol": 2.73, "RPBE": 1.98}}}, "bonds_and_charges_in_r²SCAN": {"lower Al | upper Al3Sc": {"spacing_of_the_two_first_layers_A": 2.36, "their_ranges_of_heights_A": [0.01, 0.12], "pairs_of_the_two_materials": {"Al-Al": {"shortest_A": 2.84, "within_2.9_A": {"per_nm2": 31.8, "mean_A": 2.85}}, "Al-Sc": {"shortest_A": 2.95, "within_3.19_A": {"per_nm2": 10.6, "mean_A": 2.95}}}, "atoms_at_the_interface": {"lower Al": {"Al": {"atoms": 4, "mean_bader_charge_e": -0.08}}, "upper Al3Sc": {"Sc": {"atoms": 1, "mean_bader_charge_e": 1.26}, "Al": {"atoms": 3, "mean_bader_charge_e": -0.32}}}}, "the leads' deeper relaxed planes": {"lower Al": {"Al": {"atoms": 8, "mean_bader_charge_e": 0.0}}, "upper Al3Sc": {"Sc": {"atoms": 2, "mean_bader_charge_e": 1.27}, "Al": {"atoms": 6, "mean_bader_charge_e": -0.44}}}, "net_bader_charge_e_per_nm2": {"lower Al": -1.0, "upper Al3Sc": 1.0}}, "structure": {"about": "The relaxed slab. Its first 8 atoms and its next 8 are perfect crystal, which the lower and the upper lead continue.", "cell_A": [[5.7143, 0.0, 0.0], [-2.8572, 4.9487, 0.0], [0.0, 0.0, 35.0]], "atoms_A": [["Al", 0.0, 3.299, 8.787], ["Al", 1.429, 0.825, 8.787], ["Al", 2.857, 3.299, 8.787], ["Al", 4.286, 0.825, 8.787], ["Al", -1.429, 4.124, 6.5], ["Al", 0.0, 1.65, 6.5], ["Al", 1.429, 4.124, 6.5], ["Al", 2.857, 1.65, 6.5], ["Sc", 0.017, -0.003, 25.21], ["Al", -1.412, 2.471, 25.21], ["Al", 1.446, 2.471, 25.21], ["Al", 2.874, -0.003, 25.21], ["Sc", 2.874, 1.646, 27.58], ["Al", 1.446, 4.121, 27.58], ["Al", -1.412, 4.121, 27.58], ["Al", 0.017, 1.646, 27.58], ["Al", 4.287, 0.82, 15.685], ["Al", 2.863, 3.288, 15.687], ["Al", 1.44, 0.821, 15.684], ["Al", 0.003, 3.289, 15.679], ["Al", 2.866, 1.642, 13.379], ["Al", 1.426, 4.11, 13.384], ["Al", 0.005, 1.654, 13.389], ["Al", -1.415, 4.111, 13.387], ["Al", 1.434, 2.472, 11.081], ["Al", 2.858, 0.007, 11.085], ["Al", 4.282, 2.471, 11.082], ["Al", -0.002, 0.005, 11.09], ["Sc", 0.008, -0.003, 18.128], ["Al", -1.409, 2.477, 18.009], ["Al", 1.425, 2.478, 18.013], ["Al", 0.009, 4.932, 18.01], ["Sc", 2.871, 1.647, 20.436], ["Al", 1.438, 4.119, 20.444], ["Al", -1.412, 4.12, 20.444], ["Al", 0.014, 1.652, 20.443], ["Sc", 0.015, 3.296, 22.802], ["Al", 1.439, 0.819, 22.83], ["Al", 4.305, 0.82, 22.831], ["Al", 2.872, 3.301, 22.83]]}, "run_times": ["r²SCAN relaxation of a bulk crystal, in our DFT code (1 atoms): 4 s on 8 vCPUs (AMD EPYC).", "r²SCAN relaxation of a bulk crystal, in our DFT code (4 atoms): 8 s on 16 vCPUs (AMD EPYC).", "r²SCAN relaxation of the bulk crystals on their common plane lattice, in our DFT code (4 atoms): 28 s on 16 vCPUs (AMD EPYC).", "search for the stack's forms with the learned potentials PET-MAD-XS and PET-MAD, 2 runs (40 atoms): 152 to 218 s each on 16 vCPUs (AMD EPYC, Intel Xeon).", "r²SCAN relaxation of the stack, in our DFT code, 6 runs (39 to 40 atoms): 33 to 49 s each on 16 vCPUs (AMD EPYC, Intel Xeon).", "r²SCAN single point of a strained bulk crystal, in our DFT code (1 atoms): 12 s on 16 vCPUs (AMD EPYC).", "r²SCAN single point, in our DFT code, 2 runs (40 atoms): 15 to 16 s each on one H200.", "r²SCAN relaxation of one of the parted halves, in our DFT code, 2 runs (20 atoms): 12 to 20 s each on 16 vCPUs (AMD EPYC).", "r²SCAN single point, in our DFT code, 2 runs (20 atoms): 35 to 135 s each on 16 vCPUs (AMD EPYC).", "PBEsol relaxation of a bulk crystal, in our DFT code (1 atoms): 4 s on 8 vCPUs (AMD EPYC).", "PBEsol relaxation of a bulk crystal, in our DFT code (4 atoms): 8 s on 16 vCPUs (AMD EPYC).", "PBEsol single point, in our DFT code, 2 runs (20 atoms): 37 to 58 s each on 16 vCPUs (AMD EPYC).", "RPBE relaxation of a bulk crystal, in our DFT code (1 atoms): 5 s on 8 vCPUs (AMD EPYC).", "RPBE relaxation of a bulk crystal, in our DFT code (4 atoms): 12 s on 16 vCPUs (AMD EPYC).", "RPBE single point, in our DFT code, 2 runs (20 atoms): 41 to 53 s each on 16 vCPUs (AMD EPYC).", "PBEsol single point, in our DFT code (40 atoms): 12 s on one H200.", "RPBE single point, in our DFT code (40 atoms): 14 s on one H200.", "r²SCAN transmission in our DFT code, 3 runs (76 atoms): 19 to 56 s each on one H200.", "PBEsol transmission in our DFT code, 2 runs (76 atoms): 18 to 47 s each on one H200.", "LAK transmission in our DFT code (76 atoms): 24 s on one H200."]}